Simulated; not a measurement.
{"film": "organosilicate glass (SiCOH) with two methyl groups to three Si", "guest": "Cr", "charge": "+1", "method": "Plane-wave PAW DFT in our DFT code, at Γ, in fixed periodic cells with one added atom of the guest. Many starts were proposed by a learned potential, and r²SCAN found every structure here, with a cutoff of 330 eV, coarse grids and a held total spin. Energies are single points at those structures, with a free spin and the program's search for lower electronic states, in r²SCAN, r²SCAN+rVV10 and PBEsol at 570 eV, and in HSE06 and DD-PBE0 at 510 eV. (The cutoffs are smooth, and the program's warnings quote their upper ends, 10% higher.) Another method may prefer another site, spin or path than r²SCAN's. DD-PBE0 is PBE0 with 1/ε∞ of exact exchange, here 0.48. A full shell with a wide gap was tested for a magnetic state only in r²SCAN. There is no spin–orbit coupling, and no thermal or zero-point term. A cell's highest filled and lowest empty Kohn–Sham levels are given where they lie at the guest, shifted for its images, which can put them outside the gap.", "cells": "The film is modelled by 5 periodic cells, with no surface, which were chosen from 12 for a low energy and a wide gap. Each was built from chosen groups, with no dangling bond, by Wooten, Winer and Weaire's bond switching on our own rough springs, at a chosen 1.45 g/cm³, so its chemistry is assumed, and a deposited film has more defects. The learned potential PET-MAD-S 1.6 then relaxed each, with or without a brief anneal, and kept whichever of 50 or more local disturbances lowered it, and r²SCAN+rVV10 relaxed it to zero stress. This record uses 4 of them.", "check_against_measurements": "This film and charge haven't been checked. In the method's main check, which it missed, singly charged ions' barriers in SiO₂ and As₂Se₃ were about a quarter too low. Six looser comparisons were from 56% too low to 31% too high, and four disputed or doubtful measurements were missed by factors of 2 to 9.", "known_errors": "Cells' barriers scatter by a median 21% of their mean. A missed chain leaves a barrier too high, and a missed site too low. Searched twice as hard from another seed, 11 barriers under 2.8 eV moved by a mean of 7% (37% at worst). Higher ones are usually too high: 11 moved by a mean of 12% (39% at worst), mostly downwards. The RPA, at r²SCAN's structures, differed from 113 full shells' barriers by a mean of 4%, and VASP's r²SCAN from 14 barriers by 1%. In cells four times as large, 9 barriers at charge +1 moved by a mean of 1.4%, and 3 other saddles weren't found again. Real films have rarer and deeper traps, and other defects, than a few small cells do.", "film_alone": {"atoms_in_a_cell": {"Si": 27, "C": 18, "O": 45, "H": 54}, "density_g_per_cm3": 1.6, "r²SCAN_permittivity_at_Γ_as_a_median_of_three_cells": {"static": 3.08, "optical": 2.09}, "gap_at_Γ_eV": {"r²SCAN": 6.3, "r²SCAN+rVV10": 6.16, "PBEsol": 5.66, "HSE06": 7.13, "DD-PBE0": 9.95}}, "definitions": "A cell's barrier is the highest top on the lowest chain of hops found that takes the guest from its lowest site to a site at least 10 Å away, and counts from the lowest site. The search, in r²SCAN, pulled the guest from the low sites in many directions, ran elastic bands between some of them, converged the saddles that mattered, and relaxed to both sides of each. The other methods were run only at the first site and r²SCAN's one or two highest tops, so they can miss their own highest. It's that atom's own barrier, with no field and no other defect. The charge is the whole cell's, and the barrier has no correction for its images. The film's strain energy is that of its atoms as they stand, with the guest taken away, over the untouched film. Its lasting change compares the last site with the first, each emptied and relaxed. Two of the film's atoms count as bonded up to 0.33 Å over their covalent radii's sum, unless both are Si, Ge, B or P and they share two or more N, O or C neighbours. A bond is listed as broken or made only if their distance also changes by over 0.5 Å, and a metal's contacts with metals, Si or Ge aren't listed.", "this_charge's_mean_energy_over_the_stablest_at_mid-gap_eV": {"r²SCAN": 0.0, "HSE06": 0.0}, "mean_barrier_eV": {"r²SCAN": 0.87, "r²SCAN+rVV10": 0.88, "PBEsol": 0.78, "HSE06": 0.85, "DD-PBE0": 0.82}, "methods_spread_percent_of_r²SCAN's": 11, "methods_agree_on_the_cells'_order": true, "rates": {"about": "log₁₀ of the rate a second of such a move, from each method's mean barrier, with an assumed prefactor of 10¹³ a second, no field, and the film and the charge unchanged. An error of 0.2 eV is 1.5 powers of ten at 400 °C.", "100 °C": {"r²SCAN": 1.2, "r²SCAN+rVV10": 1.1, "PBEsol": 2.5, "HSE06": 1.5, "DD-PBE0": 1.9, "r²SCAN's_slowest_and_fastest_cells": [-1.9, 4.0]}, "400 °C": {"r²SCAN": 6.5, "r²SCAN+rVV10": 6.4, "PBEsol": 7.2, "HSE06": 6.6, "DD-PBE0": 6.9, "r²SCAN's_slowest_and_fastest_cells": [4.8, 8.0]}}, "by_cell": {"cell 1": {"search": "141 pulls and 6 bands met 91 sites and 19 converged saddles, in 6,583 force calls, of which the last 3,900 gained little or nothing.", "barrier_eV": {"r²SCAN": 0.9, "r²SCAN+rVV10": 0.9, "PBEsol": 0.88, "HSE06": 0.87, "DD-PBE0": 0.87}, "r²SCAN": {"lowest_site": {"film's_bonds_changed": "none", "neighbours_Å": "O 2.08, O 2.15, O 2.44", "guest's_Bader_charge_e": 0.92, "cell's_moment_μB": 5.0, "guest's_Hirshfeld_moment_μB": 4.5, "highest_filled_level": {"over_the_film's_valence_edge_eV": 2.64, "share_on_the_guest": 0.78}, "film's_strain_energy_eV": 0.5, "atoms_within_3.6_Å_of_the_guest_xyz": "O -0.57 0.36 -1.96; O 0.48 -0.71 1.97; O -1.96 -0.30 1.43; H 0.76 2.14 0.94; O 0.01 -2.11 -1.60; Si -0.95 -0.35 2.72; Si -0.16 -1.04 -2.81; Si 1.58 -1.94 1.75; H 2.35 2.06 0.15; O 0.86 -2.98 0.74; Si -0.85 1.90 -2.46; O 2.82 -1.24 1.01; C 1.78 2.54 0.95; H -3.23 0.09 -1.32; Si 0.81 -3.35 -0.85; O -1.94 2.58 -1.49; O -0.87 1.16 3.26"}, "highest_top": {"distance_from_the_lowest_site_Å": 9.3, "film's_bonds_changed_since_then": "none", "neighbours_Å": "H 1.93, O 2.17", "guest's_Bader_charge_e": 0.92, "cell's_moment_μB": 5.0, "guest's_Hirshfeld_moment_μB": 4.55, "highest_filled_level": {"over_the_film's_valence_edge_eV": 1.81, "share_on_the_guest": 0.83}, "lowest_empty_level": {"over_the_film's_valence_edge_eV": 4.32, "share_on_the_guest": 0.41}, "film's_strain_energy_eV": 0.55, "atoms_within_3.6_Å_of_the_guest_xyz": "H -0.59 -1.41 1.18; O 0.82 1.81 -0.87; C -1.60 -1.70 0.82; O 2.44 0.76 0.78; O -2.45 -0.02 -1.29; O -0.48 1.77 2.16; Si -2.86 -0.45 0.23; H -1.49 -2.54 0.13; Si 2.44 1.63 -0.58; O -1.51 2.65 -0.13; H 2.50 -1.77 -0.05; O -2.78 0.84 1.22; Si -1.86 2.16 1.38; H 1.52 -2.60 1.18; Si -0.23 3.09 -1.02; H -2.01 -2.08 1.76; H -0.24 -0.49 3.43; O 3.04 0.67 -1.71"}, "hops": [{"top_eV": 0.3, "neighbours_at_the_top_Å": "O 2.17, O 2.47, O 2.48", "next_site_eV": 0.17, "neighbours_there_Å": "O 2.15, O 2.16", "guest_moves_Å": 2.7, "film's_largest_move_Å": 0.4, "lesser_sites_passed": 1}, {"top_eV": 0.86, "neighbours_at_the_top_Å": "H 2.07, H 2.13, H 2.17, O 2.17", "next_site_eV": 0.74, "neighbours_there_Å": "H 2.00, O 2.17, H 2.28, O 2.47", "guest_moves_Å": 6.6, "film's_largest_move_Å": 0.8, "lesser_sites_passed": 5}, {"top_eV": 0.9, "neighbours_at_the_top_Å": "H 1.93, O 2.17", "next_site_eV": 0.58, "neighbours_there_Å": "O 2.10, O 2.11, O 2.53", "guest_moves_Å": 2.6, "film's_largest_move_Å": 1.1, "lesser_sites_passed": 1}, {"top_eV": 0.72, "neighbours_at_the_top_Å": "O 2.10, O 2.11, O 2.52", "next_site_eV": 0.59, "neighbours_there_Å": "O 2.10, O 2.11, O 2.53", "guest_moves_Å": 0.0, "film's_largest_move_Å": 1.8}, {"top_eV": 0.74, "neighbours_at_the_top_Å": "O 2.16, O 2.29, O 2.47", "next_site_eV": 0.24, "neighbours_there_Å": "O 2.22, O 2.23, O 2.62, O 2.63", "guest_moves_Å": 2.2, "film's_largest_move_Å": 0.6}], "film's_bonds_changed_at_the_end": "none", "lasting_change_in_the_film_eV": 0.0}}, "cell 2": {"search": "178 pulls and 9 bands met 68 sites and 20 converged saddles, in 6,509 force calls, of which the last 3,828 gained little or nothing.", "barrier_eV": {"r²SCAN": 0.66, "r²SCAN+rVV10": 0.64, "PBEsol": 0.51, "HSE06": 0.68, "DD-PBE0": 0.63}, "r²SCAN": {"lowest_site": {"film's_bonds_changed": "none", "neighbours_Å": "O 2.10, O 2.15, O 2.58", "guest's_Bader_charge_e": 0.9, "cell's_moment_μB": 5.0, "guest's_Hirshfeld_moment_μB": 4.58, "highest_filled_level": {"over_the_film's_valence_edge_eV": 2.07, "share_on_the_guest": 0.81}, "film's_strain_energy_eV": 0.55, "atoms_within_3.6_Å_of_the_guest_xyz": "O -0.20 -1.70 -1.22; O -0.01 1.79 1.19; O 1.36 1.98 -0.94; H -1.62 -0.61 2.15; O 2.31 -1.38 -0.84; Si 0.89 2.89 0.32; Si 1.30 -2.23 -1.79; Si -1.77 -1.91 -1.82; Si -1.19 1.82 2.40; C -1.36 0.08 2.96; H 0.09 -3.14 1.18; O -2.79 -1.78 -0.57; H -0.43 -0.25 3.41; H -2.23 0.34 -2.65"}, "highest_top": {"distance_from_the_lowest_site_Å": 9.0, "film's_bonds_changed_since_then": "none", "neighbours_Å": "O 2.06, O 2.10, O 2.40, O 2.60", "guest's_Bader_charge_e": 0.91, "cell's_moment_μB": 5.0, "guest's_Hirshfeld_moment_μB": 4.44, "highest_filled_level": {"over_the_film's_valence_edge_eV": 2.66, "share_on_the_guest": 0.79}, "film's_strain_energy_eV": 0.73, "atoms_within_3.6_Å_of_the_guest_xyz": "O 0.48 -0.29 1.98; O -1.01 0.42 -1.79; O 0.56 -1.61 -1.69; O 2.16 -1.40 0.39; Si -0.20 -0.64 -2.79; O -1.25 1.71 1.98; O -1.01 2.68 -0.47; Si -0.86 0.34 2.76; Si -1.95 1.70 -1.34; Si 1.97 -1.02 1.97; Si 1.98 -2.18 -1.04; H -2.31 -1.32 1.71; Si -0.73 2.99 1.11; O 2.41 1.42 -1.80; O -3.14 1.10 -0.45; O 0.88 3.13 1.26; C -2.18 -0.91 2.71"}, "hops": [{"top_eV": 0.56, "neighbours_at_the_top_Å": "H 2.10, O 2.12, H 2.14, H 2.14", "next_site_eV": 0.23, "neighbours_there_Å": "O 2.22, O 2.26, O 2.57", "guest_moves_Å": 4.5, "film's_largest_move_Å": 2.0, "lesser_sites_passed": 3}, {"top_eV": 0.34, "neighbours_at_the_top_Å": "O 2.18, O 2.21", "next_site_eV": 0.13, "neighbours_there_Å": "O 2.05, O 2.12, O 2.40", "guest_moves_Å": 1.9, "film's_largest_move_Å": 0.8, "lesser_sites_passed": 1}, {"top_eV": 0.22, "top_is": "the highest point of a pull or a band, as no saddle converged", "neighbours_at_the_top_Å": "O 2.09, O 2.18, O 2.44", "next_site_eV": 0.1, "neighbours_there_Å": "O 2.12, O 2.17, O 2.45, O 2.52", "guest_moves_Å": 1.6, "film's_largest_move_Å": 0.5, "lesser_sites_passed": 1}, {"top_eV": 0.66, "neighbours_at_the_top_Å": "O 2.06, O 2.10, O 2.40, O 2.60", "next_site_eV": 0.54, "neighbours_there_Å": "O 2.08, O 2.16, O 2.32", "guest_moves_Å": 2.8, "film's_largest_move_Å": 1.1}], "film's_bonds_changed_at_the_end": "none", "lasting_change_in_the_film_eV": 0.0}}, "cell 3": {"search": "130 pulls and 3 bands met 70 sites and 15 converged saddles, in 5,457 force calls, of which the last 4,108 gained little or nothing.", "barrier_eV": {"r²SCAN": 0.83, "r²SCAN+rVV10": 0.86, "PBEsol": 0.79, "HSE06": 0.75, "DD-PBE0": 0.74}, "r²SCAN": {"lowest_site": {"film's_bonds_changed": "none", "neighbours_Å": "O 2.06, O 2.07", "guest's_Bader_charge_e": 0.9, "cell's_moment_μB": 5.0, "guest's_Hirshfeld_moment_μB": 4.57, "highest_filled_level": {"over_the_film's_valence_edge_eV": 1.7, "share_on_the_guest": 0.78}, "film's_strain_energy_eV": 0.49, "atoms_within_3.6_Å_of_the_guest_xyz": "O 0.70 0.51 -1.87; O -0.82 -0.73 1.75; H 1.09 2.07 1.29; H 1.34 -2.46 -1.05; Si -2.10 -1.72 1.27; O -1.48 1.80 -1.90; H 2.66 -1.46 -0.40; O -1.56 -2.63 0.07; Si 0.03 1.94 -2.47; Si 1.81 -0.54 -2.54; C 2.21 -1.85 -1.31; Si -0.60 -0.10 3.30; O -3.27 -0.75 0.79"}, "highest_top": {"distance_from_the_lowest_site_Å": 6.5, "film's_bonds_changed_since_then": "none", "neighbours_Å": "H 2.07, H 2.10, O 2.26, O 2.34", "guest's_Bader_charge_e": 0.91, "cell's_moment_μB": 5.0, "guest's_Hirshfeld_moment_μB": 4.59, "highest_filled_level": {"over_the_film's_valence_edge_eV": 1.84, "share_on_the_guest": 0.86}, "lowest_empty_level": {"over_the_film's_valence_edge_eV": 3.83, "share_on_the_guest": 0.46}, "film's_strain_energy_eV": 0.49, "atoms_within_3.6_Å_of_the_guest_xyz": "H 0.20 -1.87 0.87; H -0.66 -0.57 1.91; O -0.21 -0.21 -2.24; O -2.20 0.24 -0.78; C -0.46 -1.65 1.73; O 0.52 2.41 -1.29; Si -1.74 0.41 -2.33; H -0.03 2.62 1.83; H 0.11 -1.96 2.61; Si 1.17 -0.33 -3.15; Si -3.48 -0.31 0.11; Si 2.07 2.24 -1.82"}, "hops": [{"top_eV": 0.3, "neighbours_at_the_top_Å": "O 2.09, O 2.30, O 2.33", "next_site_eV": 0.17, "neighbours_there_Å": "O 2.10, O 2.11", "guest_moves_Å": 1.6, "film's_largest_move_Å": 0.3}, {"top_eV": 0.45, "neighbours_at_the_top_Å": "O 2.16, O 2.44, O 2.48", "next_site_eV": 0.22, "neighbours_there_Å": "O 2.06, O 2.09, O 2.59", "guest_moves_Å": 2.3, "film's_largest_move_Å": 1.2}, {"top_eV": 0.83, "neighbours_at_the_top_Å": "H 2.07, H 2.10, O 2.26, O 2.34", "next_site_eV": 0.69, "neighbours_there_Å": "H 1.98, O 2.11, H 2.22, O 2.41", "guest_moves_Å": 4.4, "film's_largest_move_Å": 0.9, "lesser_sites_passed": 2}, {"top_eV": 0.79, "neighbours_at_the_top_Å": "H 2.02, O 2.15, O 2.49", "next_site_eV": 0.49, "neighbours_there_Å": "O 2.15, O 2.17", "guest_moves_Å": 1.8, "film's_largest_move_Å": 1.2, "lesser_sites_passed": 1}, {"top_eV": 0.69, "neighbours_at_the_top_Å": "O 2.23, O 2.52, O 2.63", "next_site_eV": 0.58, "neighbours_there_Å": "O 2.22, O 2.23", "guest_moves_Å": 1.8, "film's_largest_move_Å": 1.0, "lesser_sites_passed": 1}], "film's_bonds_changed_at_the_end": "none", "lasting_change_in_the_film_eV": 0.0}}, "cell 4": {"search": "155 pulls and 2 bands met 95 sites and 14 converged saddles, in 7,197 force calls, of which the last 3,899 gained little or nothing.", "barrier_eV": {"r²SCAN": 1.1, "r²SCAN+rVV10": 1.12, "PBEsol": 0.94, "HSE06": 1.08, "DD-PBE0": 1.04}, "r²SCAN": {"lowest_site": {"film's_bonds_changed": "none", "neighbours_Å": "O 2.07, O 2.11, O 2.60", "guest's_Bader_charge_e": 0.89, "cell's_moment_μB": 5.0, "guest's_Hirshfeld_moment_μB": 4.6, "highest_filled_level": {"over_the_film's_valence_edge_eV": 2.02, "share_on_the_guest": 0.82}, "film's_strain_energy_eV": 0.47, "atoms_within_3.6_Å_of_the_guest_xyz": "O 0.79 -1.30 -1.40; O -0.78 1.51 1.25; O 1.24 2.28 -0.04; Si 0.30 2.78 1.16; O 2.08 0.87 -2.03; H -3.02 -0.45 0.31; H -2.32 -1.07 1.81; Si 2.14 -0.74 -2.24; Si -0.08 -2.70 -1.76; O -0.81 -3.11 -0.38; C -2.96 -0.29 1.39; Si -2.35 1.38 1.84; Si 2.24 2.31 -1.33"}, "highest_top": {"distance_from_the_lowest_site_Å": 10.0, "film's_bonds_changed_since_then": "none", "neighbours_Å": "O 2.06, O 2.18, O 2.51", "guest's_Bader_charge_e": 0.92, "cell's_moment_μB": 5.0, "guest's_Hirshfeld_moment_μB": 4.51, "highest_filled_level": {"over_the_film's_valence_edge_eV": 2.47, "share_on_the_guest": 0.87}, "film's_strain_energy_eV": 0.92, "atoms_within_3.6_Å_of_the_guest_xyz": "O -1.35 0.34 -1.52; O 0.15 -1.43 1.64; O 0.87 -2.28 -0.62; H -1.22 1.34 1.81; O 1.83 0.48 1.93; Si 0.55 -0.21 2.67; O 0.85 1.20 -2.45; Si -0.36 0.20 -2.83; Si 0.60 -2.84 0.89; C -0.86 0.98 2.78; O 0.14 -1.33 -2.92; Si -3.00 0.38 -1.34; O -3.31 -0.28 0.09; Si 1.07 -2.49 -2.23"}, "hops": [{"top_eV": 0.52, "neighbours_at_the_top_Å": "O 2.26, O 2.60", "next_site_eV": 0.27, "neighbours_there_Å": "O 2.19, O 2.21", "guest_moves_Å": 3.0, "film's_largest_move_Å": 0.5, "lesser_sites_passed": 1}, {"top_eV": 1.08, "neighbours_at_the_top_Å": "H 2.23, H 2.24, O 2.32", "next_site_eV": 0.54, "neighbours_there_Å": "O 2.19, H 2.29, H 2.29, O 2.45", "guest_moves_Å": 6.6, "film's_largest_move_Å": 0.6, "lesser_sites_passed": 3}, {"top_eV": 0.82, "neighbours_at_the_top_Å": "H 1.97, H 2.00, O 2.35, O 2.51", "next_site_eV": 0.29, "neighbours_there_Å": "O 2.08, O 2.17, O 2.53", "guest_moves_Å": 4.3, "film's_largest_move_Å": 0.6, "lesser_sites_passed": 1}, {"top_eV": 1.1, "neighbours_at_the_top_Å": "O 2.06, O 2.18, O 2.51", "next_site_eV": 0.84, "neighbours_there_Å": "O 2.04, O 2.06, O 2.55", "guest_moves_Å": 3.9, "film's_largest_move_Å": 1.5, "lesser_sites_passed": 2}], "film's_bonds_changed_at_the_end": "none", "lasting_change_in_the_film_eV": 0.0}}}, "run_times": ["further relaxations at one charge, in r²SCAN at the searches' cutoff, in our DFT code, 4 runs (145 atoms): 132 to 151 s each on one H100.", "a stretch of the search for hops, in r²SCAN at the searches' cutoff, in our DFT code, 4 runs (145 atoms): 1,171 to 1,426 s each on one H100.", "single points in r²SCAN, with the search for lower states, in our DFT code, 12 runs (144 to 145 atoms): 181 to 906 s each on 8 vCPUs (AMD EPYC 9755).", "single points in r²SCAN, then r²SCAN+rVV10, then PBEsol, with the search for lower states, in our DFT code, 12 runs (145 atoms): 184 to 387 s each on 8 vCPUs (AMD EPYC 9755).", "single points in HSE06, then DD-PBE0, with the search for lower states, in our DFT code, 12 runs (145 atoms): 30 to 51 s each on one H100.", "relaxations of the film with the guest taken out, in r²SCAN at the searches' cutoff, in our DFT code, 4 runs (144 atoms): 140 to 253 s each on 4 vCPUs (AMD EPYC 9755).", "bands that could complete a lower chain, in r²SCAN at the searches' cutoff, in our DFT code (145 atoms): 38 s on one H100."]}